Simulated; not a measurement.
{"formula": "Rb3Ca2Br7", "space_group": "I4/mmm", "property": "spin–orbit splittings at the band edges", "method": {"name": "r²SCAN with spin–orbit coupling", "program": "dft", "known_error": "In our tests on 11 semiconductors with no atom heavier than tellurium, r²SCAN's split-off energies were typically 5% under the measured ones (in Carrier and Wei, arXiv:cond-mat/0403409), while its gaps are usually too narrow, and its spin splittings have had only one test against measurement (Sakano et al., arXiv:1205.3005)."}, "notes": ["The bands, and so the gap, were made self-consistent with spin–orbit coupling, with no atom moved.", "The crystal has an inversion, which with time reversal keeps every level twofold, so no band's spins are split.", "Coordinates of k are in the reciprocal axes of the conventional cell.", "The remaining notes are on the crystal's structure and ground state.", "The gap of a halide in r²SCAN+rVV10 is typically 25 to 35% too narrow, by our tests."], "values": {"r²SCAN_gap_without_the_coupling_eV": 4.87, "r²SCAN_gap_with_the_coupling_eV": 4.81, "valence_top_at": "zone-boundary point k = (0.5, 0.5, 0)", "conduction_bottom_at": "Γ", "valence_spin_splitting_meV": 0, "valence_spin_splitting_coefficient_α_eV_Å": 0, "conduction_spin_splitting_meV": 0, "conduction_spin_splitting_coefficient_α_eV_Å": 0}, "structure": {"cell": {"a": 5.605, "c": 28.167}, "sites": [["Rb", "2a", 0, 0, 0], ["Rb", "4e", 0, 0, 0.1803], ["Ca", "4e", 0, 0, 0.3985], ["Br", "2b", 0, 0, 0.5], ["Br", "4e", 0, 0, 0.2988], ["Br", "8g", 0, 0.5, 0.0964]], "relaxed_in": "r²SCAN+rVV10", "starting_structure": "a calculated one, made by putting other elements into a structure from the Materials Project or the Crystallography Open Database and relaxing it with the learned potential PET-OMat"}, "ground_state": {"method": "r²SCAN+rVV10", "program": "dft", "energy_above_hull_meV_per_atom": 35, "magnetic_order": "none"}, "notes_on_the_results": {"notes": ["Without the coupling, neither edge is a threefold level that lies clear of the other bands, so no split-off energy is given."]}, "run_times": {"this_property": ["r²SCAN single point, 2 runs (12 atoms): 10 s (25 k-points) and 14 s (100 k-points) on 4 vCPUs (Intel Xeon).", "r²SCAN single point with band energies, 2 runs (12 atoms, 25 k-points): 10 s (bands at 7 k-points) and 26 s (bands at 30 k-points) on 4 vCPUs (Intel Xeon).", "r²SCAN+SOC single point with band energies (12 atoms, 25 k-points, with a search for the band edges over many further k-points): 24 s on 16 vCPUs (Intel Xeon).", "Together these used 10 vCPU-minutes."]}}